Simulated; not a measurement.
{"formula": "BaSe3", "space_group": "P-42_1m", "property": "point defect", "of": {"defect": "As on Se's site", "site": ["Se", "2c", 0, 0.5, 0.1713]}, "method": {"name": "DD-RSH-CAM supercell at one k-point, with the atoms held where r²SCAN+rVV10 left them after a search in PBEsol, and corrected for its size", "program": "VASP 6.6.1, with our DFT code for the band gap and the permittivities, and pydefect 0.10.1 for the correction", "known_error": "Four deep acceptors' levels were 0.4 to 1.2 eV deeper than measured."}, "notes": ["Charges from +1 to −1 were calculated, in a supercell of 48 atoms whose images lie 10.3 Å apart. There, at one mean-value k-point, away from Γ, VASP relaxed 13 defect structures with PBEsol, and then, with r²SCAN+rVV10, the best at each charge that the defect held. A relaxation stops, often at its first step in the second functional, once it is predicted to gain under 4 meV more in the first or 8 meV in the second, and that gain is counted. One that runs out of steps may have up to 50 meV left. The size correction (after Kumagai and Oba) uses a static permittivity of 12.3 to 13.9 by axis. Of two sites it is on the one that is lowest at a charge of −1, by 1.08 eV in PBEsol. Its other charges were started only there, and on another site its levels may differ.", "VASP then ran DD-RSH-CAM on four of the defect's structures and on the perfect cell, with the atoms held. Those are the states that were stable in r²SCAN or might become so, and the hybrid hasn't tested any other charge. The valence-band top is the perfect cell's highest level, moved by r²SCAN's step from its k-point to the true top, and the gap of 2.1 eV is DD-RSH-CAM's by our DFT code. DD-RSH-CAM's share of exact exchange falls from 100% at short range to 14% at long range, which is the inverse of the crystal's electronic permittivity, and is half way between at 0.4 Å.", "Only the nearest neighbours are listed, so longer bonds may be left out.", "The remaining notes are on the crystal's structure and ground state.", "The gap in r²SCAN+rVV10 is typically 20 to 30% too narrow, by our tests."], "caution": "Some of these results are doubtful; see the notes after them.", "values": {"host_band_gap_eV": 2.15, "stable_charges": [1, 0, -1], "transition_levels": [{"charges": "+1/0", "above_valence_band_eV": 0.65, "below_conduction_band_eV": 1.5}, {"charges": "0/-1", "above_valence_band_eV": 1.14, "below_conduction_band_eV": 1.01}]}, "structure": {"cell": {"a": 7.297, "c": 4.233}, "sites": [["Ba", "2a", 0, 0, 0], ["Se", "2c", 0, 0.5, 0.1713], ["Se", "4e", 0.1917, 0.6917, 0.4848]], "relaxed_in": "r²SCAN+rVV10", "starting_structure": "a measured one from the Crystallography Open Database"}, "ground_state": {"method": "r²SCAN+rVV10", "program": "our DFT code", "energy_above_hull_meV_per_atom": 0, "magnetic_order": "none"}, "notes_on_the_results": {"notes": ["As the Fermi level rises through the gap, the defect's charge goes from +1 to 0, then −1. (+1/0) lies 0.65 eV above the valence-band top and 1.50 eV below the conduction-band bottom. (0/−1) lies 1.14 eV above the valence-band top and 1.01 eV below the conduction-band bottom.", "Counting from the valence-band top, the study from r²SCAN+rVV10's energies, in HSE06's gap of 1.9 eV, has (+1/0) unsettled at 0.50 eV; (0/−1) at 0.86 eV. That puts (0/−1) 1.05 eV below HSE06's conduction-band bottom. That study's energy at a charge of 0 isn't plain r²SCAN's, whose self-interaction tends to spread a carrier. The trapped hole's energy is taken from its orbital, as calculated in the same structure without that carrier.", "At a charge of −1, it has 3 Se at 2.38 to 2.55 Å, where Se had 2 Se at 2.38 Å, and lies 0.5 Å off the site. At a charge of 0, with one unpaired electron and 55% of the atoms' spin on one As, it has 2 Se at 2.36 Å, where Se had 2 Se at 2.38 Å. At a charge of +1, it has 3 Se at 2.30 to 2.53 Å, where Se had 2 Se at 2.38 Å, and lies 1.0 Å off the site.", "At a charge of −1, DD-RSH-CAM leaves a force of 0.8 eV/Å, net of any in the perfect cell, on an atom, so that state might gain up to some tenths of an eV by relaxing. With self-interaction taken out, the study in r²SCAN traps a hole 0.86 eV from the valence-band top, at a charge of 0. Methods can differ by half an eV or more on such a carrier, even on one structure.", "The remaining notes are on the crystal's structure and ground state.", "Learned potentials relaxed some other structures of this formula and put them higher, and DFT didn't calculate them, so one may still be lower."]}, "run_times": {"this_property": ["Our DFT code, r²SCAN DFPT permittivity and Born charges with their ground state (8 atoms, 90 k-points, further k-points of its own for the field's response): 27 s on 16 vCPUs (AMD EPYC).", "Our DFT code, RPA@r²SCAN dielectric matrix at one q-point with its ground state (8 atoms, 2 k-points, 940 empty bands, 150 eV screening cutoff): 14 s on 16 vCPUs (AMD EPYC).", "Our DFT code, DD-RSH-CAM single point (8 atoms, 64 k-points): 48 s on 16 vCPUs (AMD EPYC).", "Our DFT code, DD-RSH-CAM's screened stand-in single point with band energies (8 atoms, 64 k-points, bands at 1 k-point): 67 s on 16 vCPUs (AMD EPYC).", "Our DFT code, r²SCAN single point, 2 runs (8 atoms): 6 s (48 k-points) and 14 s (160 k-points) on 4 vCPUs (Intel Xeon 6975P-C).", "Our DFT code, r²SCAN single point with band energies, 5 runs (8 atoms): from 6 s (48 k-points, bands at 6 k-points) to 34 s (48 k-points, bands at 47 k-points) on 4 vCPUs, summing to 68 s.", "Our DFT code, HSE06 single point with band energies (8 atoms, 64 k-points, bands at 1 k-point): 53 s on 16 vCPUs (AMD EPYC).", "Our DFT code, r²SCAN DFPT Γ-point phonons, permittivity and Born charges with their ground state (8 atoms, 90 k-points, further k-points of its own for the field's response): 52 s on 16 vCPUs (AMD EPYC).", "pydefect, finite-size charge corrections, 42 runs: 2 to 4 s each on 4 vCPUs, summing to 93 s.", "Its runs, timed or not, include those on the perfect crystal, and the semilocal search for the defect's structures."]}}